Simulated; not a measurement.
{"formula": "Bi4Si3O12", "space_group": "I-43d", "property": "relaxed structure and ground state", "method": {"name": "PBE", "program": "dft", "in_general": "The crystal is relaxed with density functional theory in a plane-wave PAW code, using PBE, a GGA functional, with spin. DFT starts from a learned potential's guess (PET-MAD or PET-OMat) where that lies near the starting structure, and from the starting structure too where the guess goes far. A few collinear magnetic orders are tried wherever a moment survives, and the relaxation keeps the starting symmetry unless such an order lowers it. All this is at 0 K, for perfectly ordered crystals, without zero-point energy, spin–orbit coupling, a Hubbard U or long-range dispersion forces.", "caveats": ["Spin–orbit coupling, which is left out, may narrow this gap. In our tests on 266 insulators with bismuth, pooled over methods from PBE and r²SCAN to hybrids and G₀W₀, it took 0.45 eV off the gap in the median, and up to 1.7."]}, "values": {"volume_Å3_per_atom": 15.04, "density_g_per_cm3": 6.46, "formation_energy_eV_per_atom": -2.002, "band_gap_eV": 3.92, "least_direct_gap_eV": 4.01, "magnetic_order": "none"}, "structure": {"cell": {"a": 10.457}, "sites": [["Bi", "16c", 0.0858, 0.0858, 0.0858], ["Si", "12a", 0.375, 0, 0.25], ["O", "48e", 0.0394, 0.1181, 0.6905]], "relaxed_in": "PBE", "starting_structure": "a measured one from the Crystallography Open Database", "before_relaxation": {"space_group": "I-43d", "cell": {"a": 10.287}, "sites": [["Bi", "16c", 0.0849, 0.0849, 0.0849], ["Si", "12a", 0.375, 0, 0.25], ["O", "48e", 0.0389, 0.119, 0.691]]}}, "measured": ["Measured at an unlisted temperature: a = 10.287 Å (Zeitschrift für Kristallographie 212, 48, 1997; COD 9011510). The relaxed volume is 5.0% larger. In the measured cell, the relaxed fractional coordinates put every atom within 0.02 Å of its measured place."], "notes_on_the_results": {"notes": ["Relaxed Bi₄Si₃O₁₂: space group I-43d, 38 atoms in the primitive cell, 15.04 Å³ per atom, 6.46 g/cm³", "Neighbours: Bi has 6 O (3 at 2.20 and 3 at 2.64 Å). Si has 4 O at 1.65 Å [SiO₄ tetrahedron, angles 107 to 114°]. O has 1 Si at 1.65 Å and 2 Bi at 2.20 and 2.64 Å. The shortest Bi–Si distance is 3.59 Å and Bi–Bi 3.87 Å.", "Formation energy: −2.002 eV per atom, from rhombohedral Bi (space group R-3m), Si (space group Fd-3m) and O₂ molecules.", "Magnetism: no moments survive from a start with parallel spins.", "Band gap (PBE): 3.92 eV, indirect, from H to a point near k = (0.52, 0, 0). At their nearest, the two edges' k-points lie 0.29 Å⁻¹ apart. The least direct gap is 4.01 eV, at a point near k = (0.8, 0, 0). Spin–orbit coupling, which is left out, may narrow this gap. In our tests on 266 insulators with bismuth, pooled over methods from PBE and r²SCAN to hybrids and G₀W₀, it took 0.45 eV off the gap in the median, and up to 1.7. Here k is in the reciprocal axes of the conventional cell."]}, "run_times": {"this_calculation": ["The learned potential PET-MAD, first guess at the structure, which DFT may not use (38 atoms): 10 s on 4 vCPUs (AMD EPYC).", "PBE single point, 2 runs (38 atoms): 18 s (4×4×4 k-mesh) and 33 s (3×3×3 k-mesh, spin-polarised) on 4 vCPUs (AMD EPYC).", "PBE relaxation (38 atoms, 3×3×3 k-mesh, 7 steps): 89 s on 4 vCPUs (AMD EPYC).", "PBE single point with band energies, 4 runs (38 atoms, 3×3×3 k-mesh): from 15 s (bands at 19 k-points) to 49 s (bands at 23 k-points) on 16 vCPUs, summing to 1.9 min.", "Together these used 41 vCPU-minutes."]}}